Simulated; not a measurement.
{"formula": "C10H13ClN4O3", "space_group": "P-1", "property": "relaxed structure and formation energy", "method": {"name": "r²SCAN+rVV10", "program": "dft", "known_error": "On molecular and organic crystals with hydrogen in our tests, none with a Hubbard U, it put 14 formation energies 0.1 eV per atom below their measured enthalpies, and made volumes 5% too small, on average. Its competing phases and elements may have used any of our builds. Put on one zero, their energies agreed within 0.13 meV per atom in nine of ten, but about one magnetic run in fifty ended in another state."}, "notes": ["The hull is built from a list of measured and predicted phases of these elements, in the same method. Most of those were relaxed by a learned potential and then loosely by DFT, which in a few left the potential's cell as it was.", "The formation energy leaves out zero-point energy, which matters with so much hydrogen, and in our tests those of compounds rich in N–H bonds lay 0.06 to 0.19 eV per atom below their measured enthalpies.", "The cohesive energy is relative to free atoms, and not to free molecules.", "An organic compound can lie far above the hull and still keep, since its bonds change only over high barriers.", "The groups are judged by their atoms' distances, and leave out bonds to metals.", "A label such as C1 counts that element's sites, in the structure's order.", "The formation energy is relative to graphite, H₂ molecules, O₂ molecules, N₂ molecules and Cl₂ molecules.", "Our list of phases has no other structure of this formula, so none was compared.", "In a crystal of molecules, the gap in r²SCAN+rVV10 was typically 35 to 45% narrower than by G₀W₀ in our tests."], "structure": {"cell": {"a": 4.856, "b": 9.371, "c": 12.875, "alpha": 68.05, "beta": 85.39, "gamma": 86.14}, "sites": [["C", "2i", 0.0102, 0.4878, 0.3464], ["C", "2i", 0.0918, 0.0054, 0.6675], ["C", "2i", 0.1707, 0.3584, 0.4307], ["C", "2i", 0.1674, 0.5881, 0.1498], ["C", "2i", 0.2618, 0.1189, 0.7915], ["C", "2i", 0.3575, 0.6985, 0.9513], ["C", "2i", 0.3605, 0.6853, 0.2816], ["C", "2i", 0.3766, 0.2148, 0.0951], ["C", "2i", 0.4557, 0.2217, 0.8066], ["C", "2i", 0.4648, 0.2306, 0.912], ["H", "2i", 0.0274, 0.2844, 0.4942], ["H", "2i", 0.1035, 0.4459, 0.6089], ["H", "2i", 0.1241, 0.9548, 0.3286], ["H", "2i", 0.1361, 0.5569, 0.6923], ["H", "2i", 0.1106, 0.8866, 0.7269], ["H", "2i", 0.1485, 0.0066, 0.5837], ["H", "2i", 0.1722, 0.0848, 0.0141], ["H", "2i", 0.176, 0.7692, 0.9159], ["H", "2i", 0.2072, 0.292, 0.1056], ["H", "2i", 0.3206, 0.4004, 0.4696], ["H", "2i", 0.3533, 0.5893, 0.9403], ["H", "2i", 0.4117, 0.1696, 0.6319], ["H", "2i", 0.4025, 0.1194, 0.1745], ["O", "2i", -0.0003, 0.5144, 0.127], ["O", "2i", 0.0942, 0.0462, 0.8691], ["O", "2i", 0.3443, 0.6802, 0.3798], ["N", "2i", 0.1867, 0.5903, 0.2559], ["N", "2i", 0.274, 0.1038, 0.6912], ["N", "2i", 0.3224, 0.1582, 0.0075], ["N", "2i", 0.3552, 0.6754, 0.0707], ["Cl", "2i", 0.3705, 0.2397, 0.3667]], "relaxed_in": "r²SCAN+rVV10", "before_relaxation": {"source": "a measured one from the Crystallography Open Database", "space_group": "P-1", "cell": {"a": 4.931, "b": 9.697, "c": 13.085, "alpha": 69.19, "beta": 84.77, "gamma": 87.87}, "sites": [["C", "2i", 0.0169, 0.4888, 0.3443], ["C", "2i", 0.0905, 0.0114, 0.6705], ["C", "2i", 0.1696, 0.3673, 0.4245], ["C", "2i", 0.1756, 0.5861, 0.1505], ["C", "2i", 0.2591, 0.122, 0.7932], ["C", "2i", 0.3589, 0.6968, 0.9548], ["C", "2i", 0.3674, 0.6833, 0.2795], ["C", "2i", 0.3867, 0.2103, 0.0935], ["C", "2i", 0.4517, 0.2246, 0.8074], ["C", "2i", 0.4628, 0.2325, 0.9115], ["H", "2i", 0.044, 0.3, 0.479], ["H", "2i", 0.075, 0.456, 0.618], ["H", "2i", 0.091, 0.962, 0.324], ["H", "2i", 0.097, 0.552, 0.688], ["H", "2i", 0.098, 0.916, 0.719], ["H", "2i", 0.131, 0.015, 0.603], ["H", "2i", 0.191, 0.097, 0.009], ["H", "2i", 0.199, 0.749, 0.929], ["H", "2i", 0.242, 0.264, 0.11], ["H", "2i", 0.311, 0.406, 0.454], ["H", "2i", 0.368, 0.607, 0.9451], ["H", "2i", 0.379, 0.16, 0.645], ["H", "2i", 0.408, 0.126, 0.161], ["O", "2i", 0.0126, 0.5122, 0.1285], ["O", "2i", 0.0967, 0.0493, 0.87], ["O", "2i", 0.3506, 0.6787, 0.3756], ["N", "2i", 0.1959, 0.5883, 0.2546], ["N", "2i", 0.2684, 0.1094, 0.6945], ["N", "2i", 0.3242, 0.1603, 0.0057], ["N", "2i", 0.358, 0.6744, 0.0717], ["Cl", "2i", 0.3585, 0.2532, 0.3621]]}}, "values": {"formation_energy_eV_per_atom": -0.338, "energy_above_hull_meV_per_atom": 187, "cohesive_energy_eV_per_atom": 4.74, "band_gap_eV": 4.06, "gap_is_direct": true, "least_direct_gap_eV": 4.06, "density_g_per_cm3": 1.67, "volume_Å3_per_atom": 8.73, "magnetic_order": "none", "covalent_groups_of_non_metals_per_formula_unit": {"C10H13ClN4O3": 1}, "dimensions_of_bonding": 0, "is_polar": false, "nearest_neighbours_Å": {"H–N": 1.01, "C–H": 1.09, "C–O": 1.22, "C–N": 1.32, "C–C": 1.4, "C–Cl": 1.81}, "neighbours": {"C1, C6 and C8": "2 H at 1.09 Å (109° apart), 1 N at 1.46 to 1.47 Å and 1 C at 1.51 to 1.53 Å (N–C–C 102 to 113°)", "C2": "3 H at 1.09 Å and 1 N at 1.45 Å", "C3": "2 H at 1.09 Å (110° apart), 1 C at 1.51 Å and 1 Cl at 1.81 Å (C–C–Cl 112°)", "C4": "1 O at 1.22 Å and 2 N at 1.37 and 1.39 Å", "C5 and C7": "1 O at 1.24 to 1.25 Å, 1 N at 1.35 to 1.41 Å and 1 C at 1.43 to 1.46 Å", "C9": "3 C (1 at 1.40, 1 at 1.43 and 1 at 1.46 Å)", "C10": "2 N at 1.32 and 1.37 Å and 1 C at 1.40 Å", "H1, H2, H3, H4, H5, H6, H8, H9, H10, H11 and H13": "1 C at 1.09 Å", "H7 and H12": "1 N at 1.01 to 1.02 Å, facing 1 O at 1.86 to 1.99 Å (N–H···O 137 to 139°)", "O1, O2 and O3": "1 C at 1.22 to 1.25 Å", "N1 and N4": "3 C at 1.37 to 1.47 Å", "N2 and N3": "1 H at 1.01 to 1.02 Å and 2 C at 1.32 to 1.46 Å (C–N–C 112 to 122°)", "Cl": "1 C at 1.81 Å"}, "lowest_mixture_of_other_formulas": [{"formula": "NH4CH2O2N", "space_group": "Ibam", "share_of_atoms": 0.532, "formation_energy_eV_per_atom": -0.731, "structure_is_from": "the Materials Project"}, {"formula": "C", "share_of_atoms": 0.274}, {"formula": "NH4Cl", "space_group": "P-43m", "share_of_atoms": 0.194, "formation_energy_eV_per_atom": -0.706, "structure_is_from": "the Materials Project"}], "energy_above_that_mixture_meV_per_atom": 187}, "measured": ["Measured at 295 K: a = 4.931 Å, b = 9.697 Å, c = 13.085 Å, α = 69.19°, β = 84.77° and γ = 87.87° (Journal of Organic Chemistry, 2006; COD 4022190). The relaxed volume is 7.1% smaller. In the measured cell, the relaxed fractional coordinates put every atom but H within 0.14 Å of its measured place, and every H within 0.31 Å. A measured place of H is often rough, above all where it was found with X-rays, which hardly see H and put it too near the atom that it is bonded to."], "notes_on_the_results": {"notes": ["DFT reaches this structure both by itself and after a learned potential has taken the relaxation's first steps. No distortion of lower symmetry was looked for, except any that an order of spins or orbitals brings, so the crystal may be unstable against one.", "Its volume ends 7% smaller than in the measured structure from which it began. The calculation leaves out thermal and zero-point expansion.", "The strongest bonds, judged by their lengths, form separate C₁₀H₁₃O₃N₄Cl groups, and the shortest contact between those is H–O at 1.99 Å. Between atoms other than H it is O–N at 2.83 Å.", "No moments survive from a start with parallel spins.", "The band gap is direct, at the zone-boundary point k = (0.5, 0.5, 0). The valence bands are as high at a point near k = (0.38, 0.46, −0.04), to within 0.01 eV. Here k is in the reciprocal axes of the conventional cell."]}, "run_times": {"relaxation_and_ground_state": ["The learned potential PET-MAD, first guess at the structure, which DFT may not use (62 atoms): 73 s on 4 vCPUs (AMD EPYC).", "r²SCAN+rVV10 single point, 2 runs (62 atoms, 24 k-points, spin-polarised): 14 to 28 s each on 16 vCPUs.", "r²SCAN+rVV10 relaxation, 3 runs (62 atoms): from 21 s (84 k-points, 2 steps) to 76 s (24 k-points, 14 steps) on 16 vCPUs, summing to 2.4 min.", "r²SCAN+rVV10 single point with band energies, 2 runs (62 atoms, 24 k-points): 19 s (bands at 39 k-points) and 24 s (bands at 82 k-points) on 16 vCPUs.", "Together these used 66 vCPU-minutes."]}}